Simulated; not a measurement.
{"formula": "Mg2ZnSn", "space_group": "P4/mmm", "property": "electric field gradients and quadrupole couplings", "method": {"name": "r²SCAN", "program": "dft", "known_error": "In our tests on 74 crystals, 83 quadrupole couplings of various elements lay typically 10% from the measured ones, and within 25% four times in five, though small ones can be far off."}, "notes": ["The gradients are for atoms at rest. Vzz is the tensor's principal value of largest size. A coupling is the size of eQVzz/h, for the isotope's tabulated quadrupole moment Q (Stone, IAEA, INDC(NDS)-0833, 2021).", "Spin–orbit coupling is left out, which can move the gradients at and beside Sn. In our tests it moved some heavy elements' by next to nothing, and Bi's in Bi₂Se₃ by over half.", "The remaining notes are on the crystal's structure and ground state.", "r²SCAN puts grey tin, the reference for Sn, about 0.1 eV per atom too far below white tin, the metal (against the real difference in Mehl et al., arXiv:2010.07168). So a metal's formation energy can be about 0.1 eV too high for each Sn atom, as our fit to measured intermetallics also finds, with a wide scatter. That changes its energy above the hull only where elemental Sn is a competing phase."], "caution": "Some of these results are doubtful; see the notes after them.", "values": {"sites": {"Mg": {"Vzz_1e21_V_per_m2": 0.08, "asymmetry": 0.23, "isotope": "25Mg", "quadrupole_coupling_size_MHz": 0.388, "highest_NQR_line_MHz": 0.115}, "Zn": {"Vzz_1e21_V_per_m2": -0.99, "asymmetry": 0.0, "Vzz_axis": "along c", "isotope": "67Zn", "quadrupole_coupling_size_MHz": 2.93, "highest_NQR_line_MHz": 0.879}, "Sn": {"Vzz_1e21_V_per_m2": -10.6, "asymmetry": 0.0}}}, "structure": {"cell": {"a": 4.367, "c": 4.239}, "sites": [["Mg", "2e", 0, 0.5, 0.5], ["Zn", "1a", 0, 0, 0], ["Sn", "1c", 0.5, 0.5, 0]], "relaxed_in": "r²SCAN", "starting_structure": "a calculated one from the Alexandria database"}, "ground_state": {"method": "r²SCAN", "program": "dft", "energy_above_hull_meV_per_atom": 132, "magnetic_order": "none"}, "notes_on_the_results": {"notes": ["At Mg and Sn, a coarser mesh of k-points may change the gradient by up to a quarter, or by 0.04 × 10²¹ V/m² where it is small."]}, "run_times": {"this_property": ["r²SCAN single point with electric field gradients (4 atoms, 12,312 k-points): 6 s on 16 vCPUs (AMD EPYC).", "r²SCAN single point with electric field gradients (4 atoms, 4,732 k-points): 19 s on 4 vCPUs (Intel Xeon).", "Together these used 2.9 vCPU-minutes."]}}